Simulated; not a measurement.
{"formula": "Cu2ZnSnS4", "space_group": "I-42m", "property": "Pockels effect", "method": {"name": "r²SCAN perturbation theory for χ⁽²⁾, the Raman tensors, the Born charges and the vibrations at Γ, in a clamped cell at 0 K and at low optical frequency", "program": "The DFT code, with our own scripts for combining those by Veithen, Gonze and Ghosez's formula", "known_error": "The error of these figures isn't known, since our tests against measurement counted no such run."}, "notes": ["Where copper's 3d shell is filled, it lies too high in r²SCAN, which tends to make the gap far too narrow, so the electrons' response may be several times too large.", "The values leave out spin–orbit coupling.", "The remaining notes are on the crystal's structure and ground state.", "The ground state's two gaps alone don't show whether spin–orbit coupling has inverted the bands.", "r²SCAN puts Cu's and Ag's filled d levels too high, so such a compound's gap is typically 0.6 to 1.1 eV too narrow, and can close."], "caution": "Some of these results are doubtful; see the notes after them.", "structure": {"cell": {"a": 5.404, "c": 10.857}, "sites": [["Cu", "4d", 0, 0.5, 0.25], ["Zn", "2a", 0, 0, 0], ["Sn", "2b", 0, 0, 0.5], ["S", "8i", 0.2425, 0.2425, 0.1328]], "relaxed_in": "r²SCAN", "starting_structure": "a calculated one from the Materials Project"}, "values": {"largest_r_pm_per_V": null, "largest_n3r_pm_per_V": null, "largest_n3r_over_the_permittivity_along_the_field_pm_per_V": null}, "ground_state": {"method": "r²SCAN", "program": "dft", "energy_above_hull_meV_per_atom": 5, "magnetic_order": "none"}, "notes_on_the_results": {"notes": ["This run failed a check, so its figures are only in these notes, as calculated, and aren't given as values. In r²SCAN the least direct gap is only 0.34 eV, which is too small for us to rely on a response of third order.", "The electrons' response keeps r²SCAN's own gap, which is about 0.3 eV on its k-mesh, though a mesh can miss the band edges. The cell is clamped, as above its acoustic resonances, so the part that a piezoelectric strain adds is left out.", "r in pm/V, with its electrons' and its ions' parts in brackets, and x, y and z along a, b and c: r₄₁ = −4.37 (−2.93, −1.45), r₆₃ = −3.66 (−3.14, −0.52), and symmetry gives the rest.", "The largest coefficient for any polarisation of the light and direction of the field is 4.81 pm/V, for light polarised at θ = 51° from z and φ = 45° from x, and a field at θ = 63° from z and φ = 45° from x. The clamped permittivity along that field is 12.1.", "Of that coefficient, taken as positive, the electrons give +3.42 pm/V and the ions +1.40. The ions' largest parts come from the vibrations at 234 cm⁻¹ (+2.67 pm/V, with its kinetic energy 73% on S and 21% on Cu) and 329 cm⁻¹ (−0.80 pm/V, with 83% on S and 17% on Sn).", "The electrons' refractive index n at low frequency is 3.030 for light polarised across c and 3.141 along it. A field E changes the refractive index n by −n³rE/2.", "The product n³r reaches 140 pm/V, for about the same light and field as r.", "The ratio of n³r to the clamped permittivity along the field reaches 11.5 pm/V, for about the same light and field as r."]}, "run_times": {"this_property": ["r²SCAN DFPT Raman tensors and χ⁽²⁾ with their ground state (8 atoms, 5×5×5 k-mesh, 1,200-point k-mesh for the field's response in a reduced basis): 30 min on 16 vCPUs (AMD EPYC).", "r²SCAN DFPT Γ-point phonons, permittivity and Born charges with their ground state (8 atoms, 245 k-points): 13 min on 16 vCPUs (AMD EPYC).", "r²SCAN DFPT permittivity and Born charges with their ground state (8 atoms, 972 k-points, 8,064-point k-mesh for the field's response in a reduced basis): 7.3 min on 32 vCPUs (AMD EPYC).", "Together these used 15 vCPU-hours."]}}